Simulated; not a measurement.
{"formula": "Ca4Mn3TiO10", "space_group": "P1", "property": "electric field gradients and quadrupole couplings", "method": {"name": "r²SCAN+U (U = 1.7 eV on Mn and 1.4 eV on Ti)", "program": "dft", "known_error": "In our tests on 74 crystals, none a known magnet or with a U, 83 quadrupole couplings lay typically 10% from the measured ones, but small ones can be far off, and in four salts with nearly degenerate d orbitals Fe's Mössbauer splittings were mostly 1.6 to 3 times too large."}, "notes": ["The gradients are for atoms at rest. Vzz is the tensor's principal value of largest size. A coupling is the size of eQVzz/h, for the isotope's tabulated quadrupole moment Q (Stone, IAEA, INDC(NDS)-0833, 2021). A site's number counts its element's sites in the structure's order.", "The gradients are those of the magnetic state, whose order, uneven filling of the orbitals or slight distortion can give a site a gradient or an asymmetry that the structure's symmetry forbids. Where it makes a site's atoms differ, the largest is given. An NQR line leaves out the hyperfine field of that order, which would split it.", "The remaining notes are on the crystal's structure and ground state.", "r²SCAN+U can choose the wrong magnetic order, or give one to a crystal that really has none."], "caution": "Some of these results are doubtful; see the notes after them.", "values": {"sites": {"Ca1": {"Vzz_1e21_V_per_m2": -1.94, "asymmetry": 0.84, "isotope": "43Ca", "quadrupole_coupling_size_MHz": 1.91, "highest_NQR_line_MHz": 0.379}, "Ca2": {"Vzz_1e21_V_per_m2": 4.02, "asymmetry": 0.68, "isotope": "43Ca", "quadrupole_coupling_size_MHz": 3.97, "highest_NQR_line_MHz": 0.809}, "Ca3": {"Vzz_1e21_V_per_m2": -4.87, "asymmetry": 0.41, "isotope": "43Ca", "quadrupole_coupling_size_MHz": 4.81, "highest_NQR_line_MHz": 1.01}, "Ca4": {"Vzz_1e21_V_per_m2": 2.79, "asymmetry": 0.96, "isotope": "43Ca", "quadrupole_coupling_size_MHz": 2.76, "highest_NQR_line_MHz": 0.532}, "Ca5": {"Vzz_1e21_V_per_m2": -2.72, "asymmetry": 0.82, "isotope": "43Ca", "quadrupole_coupling_size_MHz": 2.68, "highest_NQR_line_MHz": 0.533}, "Ca6": {"Vzz_1e21_V_per_m2": 6.22, "asymmetry": 0.08, "isotope": "43Ca", "quadrupole_coupling_size_MHz": 6.13, "highest_NQR_line_MHz": 1.31}, "Ca7": {"Vzz_1e21_V_per_m2": 2.57, "asymmetry": 0.58, "isotope": "43Ca", "quadrupole_coupling_size_MHz": 2.54, "highest_NQR_line_MHz": 0.525}, "Ca8": {"Vzz_1e21_V_per_m2": -2.8, "asymmetry": 0.66, "isotope": "43Ca", "quadrupole_coupling_size_MHz": 2.76, "highest_NQR_line_MHz": 0.565}, "Mn1": {"Vzz_1e21_V_per_m2": 4.93, "asymmetry": 0.11, "Vzz_axis": "towards a neighbouring O", "isotope": "55Mn", "quadrupole_coupling_size_MHz": 39.3, "highest_NQR_line_MHz": 11.8}, "Mn2": {"Vzz_1e21_V_per_m2": 8.14, "asymmetry": 0.12, "Vzz_axis": "at 86° to its shortest bond (to O)", "isotope": "55Mn", "quadrupole_coupling_size_MHz": 64.9, "highest_NQR_line_MHz": 19.4}, "Mn3": {"Vzz_1e21_V_per_m2": -7.76, "asymmetry": 0.76, "Vzz_axis": "towards a neighbouring O", "isotope": "55Mn", "quadrupole_coupling_size_MHz": 61.9, "highest_NQR_line_MHz": 17.0}, "Mn4": {"Vzz_1e21_V_per_m2": 3.47, "asymmetry": 0.54, "Vzz_axis": "towards a neighbouring O", "isotope": "55Mn", "quadrupole_coupling_size_MHz": 27.7, "highest_NQR_line_MHz": 7.91}, "Mn5": {"Vzz_1e21_V_per_m2": -1.67, "asymmetry": 0.28, "Vzz_axis": "at 25° to its shortest bond (to O)", "isotope": "55Mn", "quadrupole_coupling_size_MHz": 13.4, "highest_NQR_line_MHz": 3.95}, "Mn6": {"Vzz_1e21_V_per_m2": 4.12, "asymmetry": 0.72, "Vzz_axis": "at 86° to its shortest bond (to O)", "isotope": "55Mn", "quadrupole_coupling_size_MHz": 32.9, "highest_NQR_line_MHz": 9.12}, "Ti1": {"Vzz_1e21_V_per_m2": -4.65, "asymmetry": 0.11, "isotope": "49Ti", "quadrupole_coupling_size_MHz": 27.8, "highest_NQR_line_MHz": 5.95}, "Ti2": {"Vzz_1e21_V_per_m2": 9.3, "asymmetry": 0.71, "isotope": "49Ti", "quadrupole_coupling_size_MHz": 55.6, "highest_NQR_line_MHz": 11.3}, "O1": {"Vzz_1e21_V_per_m2": 7.67, "asymmetry": 0.38, "isotope": "17O", "quadrupole_coupling_size_MHz": 4.75, "highest_NQR_line_MHz": 1.39}, "O2": {"Vzz_1e21_V_per_m2": 7.47, "asymmetry": 0.35, "isotope": "17O", "quadrupole_coupling_size_MHz": 4.62, "highest_NQR_line_MHz": 1.35}, "O3": {"Vzz_1e21_V_per_m2": -1.47, "asymmetry": 0.51, "isotope": "17O", "quadrupole_coupling_size_MHz": 0.907, "highest_NQR_line_MHz": 0.26}, "O4": {"Vzz_1e21_V_per_m2": -1.91, "asymmetry": 0.94, "isotope": "17O", "quadrupole_coupling_size_MHz": 1.18, "highest_NQR_line_MHz": 0.316}, "O5": {"Vzz_1e21_V_per_m2": 7.05, "asymmetry": 0.53, "isotope": "17O", "quadrupole_coupling_size_MHz": 4.36, "highest_NQR_line_MHz": 1.25}, "O6": {"Vzz_1e21_V_per_m2": 1.42, "asymmetry": 0.37, "isotope": "17O", "quadrupole_coupling_size_MHz": 0.879, "highest_NQR_line_MHz": 0.257}, "O7": {"Vzz_1e21_V_per_m2": 1.68, "asymmetry": 0.28, "isotope": "17O", "quadrupole_coupling_size_MHz": 1.04, "highest_NQR_line_MHz": 0.308}, "O8": {"Vzz_1e21_V_per_m2": 1.42, "asymmetry": 0.67, "isotope": "17O", "quadrupole_coupling_size_MHz": 0.882, "highest_NQR_line_MHz": 0.247}, "O9": {"Vzz_1e21_V_per_m2": 7.49, "asymmetry": 0.37, "isotope": "17O", "quadrupole_coupling_size_MHz": 4.63, "highest_NQR_line_MHz": 1.35}, "O10": {"Vzz_1e21_V_per_m2": 2.31, "asymmetry": 0.74, "isotope": "17O", "quadrupole_coupling_size_MHz": 1.43, "highest_NQR_line_MHz": 0.396}, "O11": {"Vzz_1e21_V_per_m2": -2.45, "asymmetry": 0.7, "isotope": "17O", "quadrupole_coupling_size_MHz": 1.52, "highest_NQR_line_MHz": 0.421}, "O12": {"Vzz_1e21_V_per_m2": 7.61, "asymmetry": 0.42, "isotope": "17O", "quadrupole_coupling_size_MHz": 4.71, "highest_NQR_line_MHz": 1.37}, "O13": {"Vzz_1e21_V_per_m2": 7.25, "asymmetry": 0.35, "isotope": "17O", "quadrupole_coupling_size_MHz": 4.49, "highest_NQR_line_MHz": 1.32}, "O14": {"Vzz_1e21_V_per_m2": 6.59, "asymmetry": 0.36, "isotope": "17O", "quadrupole_coupling_size_MHz": 4.08, "highest_NQR_line_MHz": 1.19}, "O15": {"Vzz_1e21_V_per_m2": 7.54, "asymmetry": 0.2, "isotope": "17O", "quadrupole_coupling_size_MHz": 4.67, "highest_NQR_line_MHz": 1.39}, "O16": {"Vzz_1e21_V_per_m2": 4.86, "asymmetry": 0.57, "isotope": "17O", "quadrupole_coupling_size_MHz": 3.01, "highest_NQR_line_MHz": 0.854}, "O17": {"Vzz_1e21_V_per_m2": 5.92, "asymmetry": 0.41, "isotope": "17O", "quadrupole_coupling_size_MHz": 3.67, "highest_NQR_line_MHz": 1.07}, "O18": {"Vzz_1e21_V_per_m2": 3.01, "asymmetry": 0.66, "isotope": "17O", "quadrupole_coupling_size_MHz": 1.86, "highest_NQR_line_MHz": 0.522}, "O19": {"Vzz_1e21_V_per_m2": 6.44, "asymmetry": 0.54, "isotope": "17O", "quadrupole_coupling_size_MHz": 3.99, "highest_NQR_line_MHz": 1.14}, "O20": {"Vzz_1e21_V_per_m2": 7.3, "asymmetry": 0.29, "isotope": "17O", "quadrupole_coupling_size_MHz": 4.52, "highest_NQR_line_MHz": 1.33}}}, "structure": {"cell": {"a": 7.69, "b": 7.69, "c": 7.881, "alpha": 91.25, "beta": 89.75, "gamma": 90.34}, "sites": [["Ca", "1a", 0, 0, 0], ["Ca", "1a", 0.0145, 0.4772, 0.9782], ["Ca", "1a", 0.0312, 0.4864, 0.5105], ["Ca", "1a", 0.0641, 0.9954, 0.5767], ["Ca", "1a", 0.5691, 0.9946, 0.56], ["Ca", "1a", 0.5796, 0.4888, 0.9696], ["Ca", "1a", 0.5747, 0.0076, -0.009], ["Ca", "1a", 0.572, 0.5024, 0.5346], ["Mn", "1a", 0.3059, 0.7494, 0.8021], ["Mn", "1a", 0.3133, 0.2499, 0.7975], ["Mn", "1a", 0.7933, 0.7435, 0.2705], ["Mn", "1a", 0.8072, 0.2442, 0.7492], ["Mn", "1a", 0.8074, 0.7393, 0.7741], ["Mn", "1a", 0.8077, 0.2416, 0.262], ["Ti", "1a", 0.2894, 0.2436, 0.2606], ["Ti", "1a", 0.3037, 0.807, 0.2921], ["O", "1a", 0.0574, 0.7703, 0.766], ["O", "1a", 0.0595, 0.2236, 0.7878], ["O", "1a", 0.0723, 0.2494, 0.1864], ["O", "1a", 0.0865, 0.75, 0.3719], ["O", "1a", 0.2894, 0.5035, 0.8452], ["O", "1a", 0.306, 0.8303, 0.0667], ["O", "1a", 0.3136, 0.0368, 0.3823], ["O", "1a", 0.3114, 0.4187, 0.4121], ["O", "1a", 0.3344, 0.9955, 0.7496], ["O", "1a", 0.4169, 0.2493, 0.069], ["O", "1a", 0.5149, 0.7464, 0.3726], ["O", "1a", 0.5555, 0.72, 0.7529], ["O", "1a", 0.5568, 0.2683, 0.72], ["O", "1a", 0.7859, 0.9869, 0.7772], ["O", "1a", 0.7789, 0.2742, 0.0152], ["O", "1a", 0.7695, 1.0002, 0.2172], ["O", "1a", 0.7908, 0.4862, 0.3268], ["O", "1a", 0.8079, 0.6999, 0.0224], ["O", "1a", 0.8486, 0.1934, 0.4959], ["O", "1a", 0.8291, 0.4978, 0.7243]], "relaxed_in": "r²SCAN+U (U = 1.7 eV on Mn and 1.4 eV on Ti)", "starting_structure": "a calculated one from the Materials Project"}, "ground_state": {"method": "r²SCAN+U", "program": "dft", "energy_above_hull_meV_per_atom": 94, "magnetic_order": "ferrimagnetic", "kind_of_order_is_decided_in_this_method": false}, "notes_on_the_results": {"notes": ["By Löwdin's projections, Mn1's d orbitals hold 5.10 electrons, and dxy + dx²−y² − (dxz + dyz)/2 − dz² is −0.20, with z along the axis of Vzz; Mn2's d orbitals hold 5.13 electrons, and dxy + dx²−y² − (dxz + dyz)/2 − dz² is −0.11, with z along the axis of Vzz; Mn3's d orbitals hold 5.23 electrons, and dxy + dx²−y² − (dxz + dyz)/2 − dz² is −0.02, with z along the axis of Vzz. These counts move charge from anions to cations, so they compare only between sites with like neighbours, and to about 0.03 electron. A positive imbalance makes Vzz more positive, but uneven p orbitals, which aren't counted, often outweigh it.", "At Ca1, Ca2, Ca3, Ca4, Ca5, Ca6, Ca7, Ca8, Ti1, Ti2, O1, O2, O3, O4, O5, O6, O7, O8, O9, O10, O11, O12, O13, O14, O15, O16, O17, O18, O19 and O20, a coarser mesh of k-points may change the gradient by up to a quarter, or by 0.04 × 10²¹ V/m² where it is small.", "Where the asymmetry is near 1, Vzz's sign and axis say little.", "The remaining notes are on the crystal's structure and ground state.", "Started from a learned potential's guess instead, DFT relaxes the crystal into another form, with space group Pm and 12.93 Å³ per atom, which is 4 meV per atom lower.", "The electrons with a U may settle in several states, and this is the lowest that a search found in this cell.", "The crystal comes out as a metal with its U, which suits insulators: a U favours moments, and an order of charges or orbitals that would open a gap can be missed."]}, "run_times": {"this_property": ["r²SCAN+U single point with electric field gradients, 2 runs (36 atoms, spin-polarised): 5.0 min (126 k-points) and 17 min (240 k-points) on 16 vCPUs.", "r²SCAN+U single point (36 atoms, 200 k-points, spin-polarised): 8.1 min on 16 vCPUs (AMD EPYC).", "Together these used 8.0 vCPU-hours."]}}